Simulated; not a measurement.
{"series": "Hf0.5Zr0.5O2 with 2n Ga on cation sites and n anion vacancies, in a cell of 32 formula units, stress-free", "what_changes": "the number n", "about": "These values are gathered from the members' own records, and the series may have further members that aren't given here. A pair of members is compared in the methods that have both. The methods disagree on it if two put it in opposite orders, each by more than any stated margin, and it's otherwise too close to tell if one is within that margin. Signs are counted likewise. A percentage is null where the mean size is within the margin. Agreement between methods doesn't show that they're right.", "quantities": [{"quantity": "the monoclinic (P2₁/c) phase's energy over the polar phase's, in meV per formula unit", "methods_and_checks": ["DFT, from structures that the learned potential PET-MAD proposed. Each semilocal functional has its own relaxations, and any other method is a single point on those of r²SCAN+rVV10. The nearest checks against measurements follow, for r²SCAN+rVV10. The tetragonal phase's energy over the monoclinic's at 0 K, against the heats of that change in hot HfO2 and ZrO2: 28% too high on 2 values (mark 30%); the change is 98% off. This missed our marks. Whether the dopants with which one lab found a high remanent polarisation (Y, La, Sr, Ba, Nd, Sm and Er) favour polar over monoclinic HfO2, at 6.25%, more than those with a low one (Al, Ga, In, Mg, Co and Ni): 42 of 42 pairs go the right way. This met our marks. The order within either group wasn't tested. Which way HfO2's phases move with more Y, Sr, Ba, Mg or Ce, against experiment: 5 of 6 go the right way. This met our marks. The wrong one is Mg's."], "members": [{"member": "n = 0 (Hf16Zr16O64)", "r²SCAN+rVV10": -38.9, "r²SCAN": -55.7, "PBEsol": -56.4, "LDA": -44.2, "HSE06": -65.6}, {"member": "n = 1 (Hf15Zr15Ga2O63)", "r²SCAN+rVV10": -33.6, "r²SCAN": -50.3, "PBEsol": -50.5, "LDA": -37.3, "HSE06": -62.0}, {"member": "n = 2 (Hf14Zr14Ga4O62)", "r²SCAN": -49.6, "PBEsol": -50.5, "LDA": -40.6, "HSE06": -60.0}, {"member": "n = 3 (Hf13Zr13Ga6O61)", "r²SCAN": -77.8, "PBEsol": -76.7, "LDA": -67.4, "HSE06": -89.2}]}, {"quantity": "the tetragonal (P4₂/nmc) phase's energy over the polar phase's, in meV per formula unit", "methods_and_checks": ["DFT, from structures that the learned potential PET-MAD proposed. Each semilocal functional has its own relaxations, and any other method is a single point on those of r²SCAN+rVV10. The nearest checks against measurements follow, for r²SCAN+rVV10. The tetragonal phase's energy over the monoclinic's at 0 K, against the heats of that change in hot HfO2 and ZrO2: 28% too high on 2 values (mark 30%); the change is 98% off. This missed our marks. Whether the dopants with which one lab found a high remanent polarisation (Y, La, Sr, Ba, Nd, Sm and Er) favour polar over monoclinic HfO2, at 6.25%, more than those with a low one (Al, Ga, In, Mg, Co and Ni): 42 of 42 pairs go the right way. This met our marks. The order within either group wasn't tested. Which way HfO2's phases move with more Y, Sr, Ba, Mg or Ce, against experiment: 5 of 6 go the right way. This met our marks. The wrong one is Mg's."], "members": [{"member": "n = 0 (Hf16Zr16O64)", "r²SCAN+rVV10": 53.9, "r²SCAN": 56.4, "PBEsol": 50.5, "LDA": 39.2, "HSE06": 54.2}, {"member": "n = 1 (Hf15Zr15Ga2O63)", "note": "Its own record lists a doubt. Of the Hf and Zr that could have eight bonds in the tetragonal cell, fewer keep them in r²SCAN (57%) than in r²SCAN+rVV10 (95%). So that cell has distorted there, and part of the difference between the functionals is one of structure.", "r²SCAN+rVV10": 12.8, "PBEsol": 12.6, "LDA": 0.4, "HSE06": 15.9}, {"member": "n = 2 (Hf14Zr14Ga4O62)", "note": "Its own record lists a doubt. The cell that is listed as tetragonal is so only on average. It has distorted with the cell's own period, and only 43% of the Hf and Zr that could have eight bonds keep them. An undistorted tetragonal phase would lie higher.", "r²SCAN": -28.5, "PBEsol": -31.7, "LDA": -43.5, "HSE06": -26.7}, {"member": "n = 3 (Hf13Zr13Ga6O61)", "note": "Its own record lists a doubt. The cell that is listed as tetragonal is so only on average. It has distorted with the cell's own period, and only 62% of the Hf and Zr that could have eight bonds keep them. An undistorted tetragonal phase would lie higher.", "r²SCAN": -56.4, "PBEsol": -55.2, "LDA": -62.3, "HSE06": -59.7}]}, {"quantity": "the polar phase's gap, in eV", "methods_and_checks": ["DFT, from structures that the learned potential PET-MAD proposed. Each semilocal functional has its own relaxations, and any other method is a single point on those of r²SCAN+rVV10. The gap counts a defect's level. The nearest checks against measurements follow. The HSE06 gap, against a film of Hf0.5Zr0.5O2: 6% too high on 1 value (mark 10%). This met our marks."], "members": [{"member": "n = 0 (Hf16Zr16O64)", "r²SCAN+rVV10": 4.58, "r²SCAN": 4.58, "PBEsol": 4.03, "LDA": 4.05, "HSE06": 5.72}, {"member": "n = 1 (Hf15Zr15Ga2O63)", "r²SCAN+rVV10": 4.02, "r²SCAN": 4.04, "PBEsol": 3.57, "LDA": 3.58, "HSE06": 5.14}, {"member": "n = 2 (Hf14Zr14Ga4O62)", "r²SCAN+rVV10": 4.28, "r²SCAN": 4.32, "PBEsol": 3.76, "LDA": 3.78, "HSE06": 5.42}, {"member": "n = 3 (Hf13Zr13Ga6O61)", "r²SCAN+rVV10": 4.18, "r²SCAN": 4.23, "PBEsol": 3.65, "LDA": 3.67, "HSE06": 5.33}], "agreement": {"margin": 0.03, "all methods": {"on_each_member's_sign": {"agree": 4, "disagree": 0}, "on_each_pair's_order": {"agree": 6, "disagree": 0}}, "r²SCAN against r²SCAN+rVV10": {"on_each_member's_sign": {"agree": 4, "disagree": 0}, "on_each_pair's_order": {"agree": 6, "disagree": 0}, "mean_difference": 0.0275, "mean_absolute_difference_as_percent_of_the_mean_size": 0.6, "mean_absolute_difference_in_changes_between_members_as_percent_of_their_mean_size": 9.6}, "PBEsol against r²SCAN+rVV10": {"on_each_member's_sign": {"agree": 4, "disagree": 0}, "on_each_pair's_order": {"agree": 6, "disagree": 0}, "mean_difference": -0.512, "mean_absolute_difference_as_percent_of_the_mean_size": 12.0, "mean_absolute_difference_in_changes_between_members_as_percent_of_their_mean_size": 17.4}, "LDA against r²SCAN+rVV10": {"on_each_member's_sign": {"agree": 4, "disagree": 0}, "on_each_pair's_order": {"agree": 6, "disagree": 0}, "mean_difference": -0.495, "mean_absolute_difference_as_percent_of_the_mean_size": 11.6, "mean_absolute_difference_in_changes_between_members_as_percent_of_their_mean_size": 15.7}, "HSE06 against r²SCAN+rVV10": {"on_each_member's_sign": {"agree": 4, "disagree": 0}, "on_each_pair's_order": {"agree": 6, "disagree": 0}, "mean_difference": 1.14, "mean_absolute_difference_as_percent_of_the_mean_size": 26.7, "mean_absolute_difference_in_changes_between_members_as_percent_of_their_mean_size": 5.1}}}, {"quantity": "the barrier to uniform reversal by the tetragonal structure, in meV per formula unit", "methods_and_checks": ["DFT, from structures that the learned potential PET-MAD proposed. Each semilocal functional has its own relaxations, and any other method is a single point on those of r²SCAN+rVV10. A barrier is its top over the starting state, so it leaves out the larger climb from any lower structure on the way. Barriers have no measured values. The nearest checks against measurements follow, for r²SCAN+rVV10. The steepest slope of a uniform reversal's energy against its polarisation, on the route where it's least, against the coercive fields along c of (111) HfO2 films with Ce, Y or Zr: 7.7 times as large on 5 values (mark 50%). This missed our marks. Films switch by nuclei and moving walls."], "members": [{"member": "n = 0 (Hf16Zr16O64)", "r²SCAN+rVV10": 62.2, "r²SCAN": 61.1, "PBEsol": 59.2, "LDA": 56.9, "HSE06": 59.4}, {"member": "n = 1 (Hf15Zr15Ga2O63)", "r²SCAN+rVV10": 45.4, "r²SCAN": 42.5, "PBEsol": 43.1, "LDA": 44.3, "HSE06": 40.8}, {"member": "n = 2 (Hf14Zr14Ga4O62)", "note": "No value, as the reversed state relaxed to a structure nearer to the tetragonal phase."}, {"member": "n = 3 (Hf13Zr13Ga6O61)", "note": "No value, as the reversed state relaxed to a structure nearer to the tetragonal phase."}], "agreement": {"margin": 2.0, "all methods": {"on_each_member's_sign": {"agree": 2, "disagree": 0}, "on_each_pair's_order": {"agree": 1, "disagree": 0}}, "r²SCAN against r²SCAN+rVV10": {"on_each_member's_sign": {"agree": 2, "disagree": 0}, "on_each_pair's_order": {"agree": 1, "disagree": 0}, "mean_difference": -2.0, "mean_absolute_difference_as_percent_of_the_mean_size": 3.7, "mean_absolute_difference_in_changes_between_members_as_percent_of_their_mean_size": 10.7}, "PBEsol against r²SCAN+rVV10": {"on_each_member's_sign": {"agree": 2, "disagree": 0}, "on_each_pair's_order": {"agree": 1, "disagree": 0}, "mean_difference": -2.65, "mean_absolute_difference_as_percent_of_the_mean_size": 4.9, "mean_absolute_difference_in_changes_between_members_as_percent_of_their_mean_size": 4.2}, "LDA against r²SCAN+rVV10": {"on_each_member's_sign": {"agree": 2, "disagree": 0}, "on_each_pair's_order": {"agree": 1, "disagree": 0}, "mean_difference": -3.2, "mean_absolute_difference_as_percent_of_the_mean_size": 5.9, "mean_absolute_difference_in_changes_between_members_as_percent_of_their_mean_size": 25.0}, "HSE06 against r²SCAN+rVV10": {"on_each_member's_sign": {"agree": 2, "disagree": 0}, "on_each_pair's_order": {"agree": 1, "disagree": 0}, "mean_difference": -3.7, "mean_absolute_difference_as_percent_of_the_mean_size": 6.9, "mean_absolute_difference_in_changes_between_members_as_percent_of_their_mean_size": 10.7}}}, {"quantity": "the barrier to uniform reversal across the cation planes, in meV per formula unit", "methods_and_checks": ["DFT, from structures that the learned potential PET-MAD proposed. Each semilocal functional has its own relaxations, and any other method is a single point on those of r²SCAN+rVV10. A barrier is its top over the starting state, so it leaves out the larger climb from any lower structure on the way. Barriers have no measured values. The nearest checks against measurements follow, for r²SCAN+rVV10. The steepest slope of a uniform reversal's energy against its polarisation, on the route where it's least, against the coercive fields along c of (111) HfO2 films with Ce, Y or Zr: 7.7 times as large on 5 values (mark 50%). This missed our marks. Films switch by nuclei and moving walls."], "members": [{"member": "n = 0 (Hf16Zr16O64)", "r²SCAN+rVV10": 148.2, "r²SCAN": 161.8, "PBEsol": 152.4, "LDA": 148.3, "HSE06": 181.5}, {"member": "n = 1 (Hf15Zr15Ga2O63)", "r²SCAN+rVV10": 139.6, "r²SCAN": 153.0, "PBEsol": 140.1, "LDA": 136.1, "HSE06": 170.1}, {"member": "n = 2 (Hf14Zr14Ga4O62)", "note": "Its own record lists a doubt. On the route across the cation planes, in r²SCAN+rVV10, r²SCAN, PBEsol and LDA, an atom ends on another site than its own, as when it fills a vacancy. That hop is part of the route's energies and of the charge that it moves.", "r²SCAN+rVV10": 141.9, "r²SCAN": 152.9, "PBEsol": 137.8, "LDA": 133.8, "HSE06": 170.1}, {"member": "n = 3 (Hf13Zr13Ga6O61)", "r²SCAN+rVV10": 155.0, "r²SCAN": 170.9, "PBEsol": 151.2, "LDA": 144.6, "HSE06": 186.2}], "agreement": {"margin": 2.0, "all methods": {"on_each_member's_sign": {"agree": 4, "disagree": 0}, "on_each_pair's_order": {"agree": 4, "disagree": 2}}, "r²SCAN against r²SCAN+rVV10": {"on_each_member's_sign": {"agree": 4, "disagree": 0}, "on_each_pair's_order": {"agree": 5, "disagree": 0, "too_close_to_tell": 1}, "mean_difference": 13.5, "mean_absolute_difference_as_percent_of_the_mean_size": 9.2, "mean_absolute_difference_in_changes_between_members_as_percent_of_their_mean_size": 28.4}, "PBEsol against r²SCAN+rVV10": {"on_each_member's_sign": {"agree": 4, "disagree": 0}, "on_each_pair's_order": {"agree": 4, "disagree": 1, "too_close_to_tell": 1}, "mean_difference": -0.8, "mean_absolute_difference_as_percent_of_the_mean_size": 2.2, "mean_absolute_difference_in_changes_between_members_as_percent_of_their_mean_size": 55.6}, "LDA against r²SCAN+rVV10": {"on_each_member's_sign": {"agree": 4, "disagree": 0}, "on_each_pair's_order": {"agree": 4, "disagree": 2}, "mean_difference": -5.47, "mean_absolute_difference_as_percent_of_the_mean_size": 3.8, "mean_absolute_difference_in_changes_between_members_as_percent_of_their_mean_size": 68.8}, "HSE06 against r²SCAN+rVV10": {"on_each_member's_sign": {"agree": 4, "disagree": 0}, "on_each_pair's_order": {"agree": 5, "disagree": 0, "too_close_to_tell": 1}, "mean_difference": 30.8, "mean_absolute_difference_as_percent_of_the_mean_size": 21.1, "mean_absolute_difference_in_changes_between_members_as_percent_of_their_mean_size": 30.5}}}, {"quantity": "the barrier on the lowest free path found, in meV per formula unit", "methods_and_checks": ["DFT, from structures that the learned potential PET-MAD proposed. Each semilocal functional has its own relaxations, and any other method is a single point on those of r²SCAN+rVV10. A barrier is its top over the starting state, so it leaves out the larger climb from any lower structure on the way. On a free path the rows of atoms needn't reverse in step, so its barrier depends on the cell's size. The main method is r²SCAN+rVV10. The other methods have only the saddle that is highest in the main one. Barriers have no measured values. The nearest checks against measurements follow, for r²SCAN+rVV10. The steepest slope of a uniform reversal's energy against its polarisation, on the route where it's least, against the coercive fields along c of (111) HfO2 films with Ce, Y or Zr: 7.7 times as large on 5 values (mark 50%). This missed our marks. Films switch by nuclei and moving walls."], "members": [{"member": "n = 0 (Hf16Zr16O64)", "r²SCAN+rVV10": 56.8, "r²SCAN": 61.4, "PBEsol": 56.3, "LDA": 55.9}, {"member": "n = 1 (Hf15Zr15Ga2O63)", "r²SCAN+rVV10": 30.1, "r²SCAN": 28.3, "PBEsol": 29.2, "LDA": 30.9, "HSE06": 26.6}, {"member": "n = 2 (Hf14Zr14Ga4O62)", "note": "Not every route had a reversed state to search towards. The free path began as the route across the cation planes. Its own record lists a doubt. On the route across the cation planes, in r²SCAN+rVV10, r²SCAN, PBEsol and LDA, an atom ends on another site than its own, as when it fills a vacancy. That hop is part of the route's energies and of the charge that it moves.", "r²SCAN": 67.3, "PBEsol": 58.6, "LDA": 57.6, "HSE06": 71.8}, {"member": "n = 3 (Hf13Zr13Ga6O61)", "note": "Not every route had a reversed state to search towards.", "r²SCAN+rVV10": 76.5, "r²SCAN": 80.9, "PBEsol": 74.7, "LDA": 74.0, "HSE06": 87.0}]}, {"quantity": "the polarisation that reverses by the tetragonal structure, in μC/cm²", "methods_and_checks": ["DFT, from structures that the learned potential PET-MAD proposed. Each semilocal functional has its own relaxations, and any other method is a single point on those of r²SCAN+rVV10. The nearest checks against measurements follow, for r²SCAN+rVV10. The polarisation by the tetragonal route, against spontaneous ones inferred from Y-doped HfO2 films: 12% off on 3 values (mark 20%). This met our marks. That polarisation, against √3 times the remanent one of (111) HfO2 films with Ce, Y or Zr: 2.1 times as large on 5 values (mark 20%); the changes are 46% off; 2 of 2 go the right way. This missed our marks. A remanent value counts only the part of a film that is polar and switches."], "members": [{"member": "n = 0 (Hf16Zr16O64)", "r²SCAN+rVV10": 53.8, "r²SCAN": 52.0, "PBEsol": 54.5, "LDA": 56.7}, {"member": "n = 1 (Hf15Zr15Ga2O63)", "r²SCAN+rVV10": 44.7, "r²SCAN": 42.3, "PBEsol": 45.6, "LDA": 47.9}, {"member": "n = 2 (Hf14Zr14Ga4O62)", "note": "No value, as the reversed state relaxed to a structure nearer to the tetragonal phase."}, {"member": "n = 3 (Hf13Zr13Ga6O61)", "note": "No value, as the reversed state relaxed to a structure nearer to the tetragonal phase."}], "agreement": {"margin": 0.3, "all methods": {"on_each_member's_sign": {"agree": 2, "disagree": 0}, "on_each_pair's_order": {"agree": 1, "disagree": 0}}, "r²SCAN against r²SCAN+rVV10": {"on_each_member's_sign": {"agree": 2, "disagree": 0}, "on_each_pair's_order": {"agree": 1, "disagree": 0}, "mean_difference": -2.1, "mean_absolute_difference_as_percent_of_the_mean_size": 4.3, "mean_absolute_difference_in_changes_between_members_as_percent_of_their_mean_size": 6.6}, "PBEsol against r²SCAN+rVV10": {"on_each_member's_sign": {"agree": 2, "disagree": 0}, "on_each_pair's_order": {"agree": 1, "disagree": 0}, "mean_difference": 0.8, "mean_absolute_difference_as_percent_of_the_mean_size": 1.6, "mean_absolute_difference_in_changes_between_members_as_percent_of_their_mean_size": 2.2}, "LDA against r²SCAN+rVV10": {"on_each_member's_sign": {"agree": 2, "disagree": 0}, "on_each_pair's_order": {"agree": 1, "disagree": 0}, "mean_difference": 3.05, "mean_absolute_difference_as_percent_of_the_mean_size": 6.2, "mean_absolute_difference_in_changes_between_members_as_percent_of_their_mean_size": 3.3}}}, {"quantity": "the polarisation that reverses across the cation planes, in μC/cm²", "methods_and_checks": ["DFT, from structures that the learned potential PET-MAD proposed. Each semilocal functional has its own relaxations, and any other method is a single point on those of r²SCAN+rVV10. The nearest checks against measurements follow, for r²SCAN+rVV10. The polarisation by the tetragonal route, against spontaneous ones inferred from Y-doped HfO2 films: 12% off on 3 values (mark 20%). This met our marks. That polarisation, against √3 times the remanent one of (111) HfO2 films with Ce, Y or Zr: 2.1 times as large on 5 values (mark 20%); the changes are 46% off; 2 of 2 go the right way. This missed our marks. A remanent value counts only the part of a film that is polar and switches."], "members": [{"member": "n = 0 (Hf16Zr16O64)", "r²SCAN+rVV10": 67.3, "r²SCAN": 68.5, "PBEsol": 67.0, "LDA": 66.7}, {"member": "n = 1 (Hf15Zr15Ga2O63)", "r²SCAN+rVV10": 71.3, "r²SCAN": 72.7, "PBEsol": 70.6, "LDA": 70.5}, {"member": "n = 2 (Hf14Zr14Ga4O62)", "note": "Its own record lists a doubt. On the route across the cation planes, in r²SCAN+rVV10, r²SCAN, PBEsol and LDA, an atom ends on another site than its own, as when it fills a vacancy. That hop is part of the route's energies and of the charge that it moves.", "r²SCAN+rVV10": 76.2, "r²SCAN": 77.3, "PBEsol": 75.5, "LDA": 75.5}, {"member": "n = 3 (Hf13Zr13Ga6O61)", "r²SCAN+rVV10": 84.6, "r²SCAN": 85.9, "PBEsol": 84.8, "LDA": 85.7}], "agreement": {"margin": 0.3, "all methods": {"on_each_member's_sign": {"agree": 4, "disagree": 0}, "on_each_pair's_order": {"agree": 6, "disagree": 0}}, "r²SCAN against r²SCAN+rVV10": {"on_each_member's_sign": {"agree": 4, "disagree": 0}, "on_each_pair's_order": {"agree": 6, "disagree": 0}, "mean_difference": 1.25, "mean_absolute_difference_as_percent_of_the_mean_size": 1.7, "mean_absolute_difference_in_changes_between_members_as_percent_of_their_mean_size": 1.8}, "PBEsol against r²SCAN+rVV10": {"on_each_member's_sign": {"agree": 4, "disagree": 0}, "on_each_pair's_order": {"agree": 6, "disagree": 0}, "mean_difference": -0.375, "mean_absolute_difference_as_percent_of_the_mean_size": 0.6, "mean_absolute_difference_in_changes_between_members_as_percent_of_their_mean_size": 5.5}, "LDA against r²SCAN+rVV10": {"on_each_member's_sign": {"agree": 4, "disagree": 0}, "on_each_pair's_order": {"agree": 6, "disagree": 0}, "mean_difference": -0.25, "mean_absolute_difference_as_percent_of_the_mean_size": 1.1, "mean_absolute_difference_in_changes_between_members_as_percent_of_their_mean_size": 10.2}}}]}